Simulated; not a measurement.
{"formula": "LuPd3", "space_group": "Pm-3m", "property": "orbital make-up of the electronic states", "method": {"name": "r²SCAN, with Löwdin's projections of the states", "program": "our DFT code", "known_error": "In our tests on 61 crystals, our DFT code and VASP agreed within 0.05 eV on a centre and 1 point on a share nine times in ten, but another choice of orbitals often changes a share by 10 to 60% of itself, and typically moves a centre by 0.1 eV, or by 0.3 for an early metal's d and 0.7 for a metal's p."}, "notes": ["Our DFT code projects the states on free atoms' orbitals, made orthogonal by Löwdin's method, and our own script averages over energy, so counts and shares are approximate.", "A shell's centre is the mean energy of the middle 80% of its filled states, over all its element's atoms, and its marks are the means around their 10% and 90% points. Its count includes its share of the bonds, so a formally empty shell has one too.", "Energies are from the Fermi level, and states are counted down to −12 eV, or −17 for Lu 5d. A shell may have gaps between its marks, so its centre is a mean and needn't be a level. Weight in a distant band can pull a mark far out, and the centre too.", "Densities of states are of both spins, and are converged to about 5%, except beside narrow peaks and in dips. Those at the Fermi level are averaged over about 0.1 eV, so beside a steep edge they take in its tail.", "The rest of the states lies in shells that aren't named, such as most elements' outer s, or in no orbital, as between the atoms. Most metals' empty p shells aren't projected on, so their neighbours' counts and shares take in part of that weight.", "The d shell of Lu is wide enough to take in part of the neighbours' states, so its weight in the filled states and at the Fermi level can be too high.", "r²SCAN puts Lu's filled 4f levels too high, so their centre is too shallow.", "These states are calculated without spin–orbit coupling, which would split Lu 4f."], "structure": {"cell": {"a": 4.049}, "sites": [["Lu", "1a", 0, 0, 0], ["Pd", "3c", 0, 0.5, 0.5]], "relaxed_in": "r²SCAN", "starting_structure": "a measured one from the Crystallography Open Database"}, "values": {"filled_shells": {"Lu 5d": {"electrons_per_atom": 2.0, "centre_eV": -2.78, "lower_mark_eV": -4.5, "upper_mark_eV": -0.6}, "Lu 4f": {"electrons_per_atom": 14.0, "centre_eV": -4.2, "lower_mark_eV": -4.4, "upper_mark_eV": -3.9}, "Pd 4d": {"electrons_per_atom": 9.3, "centre_eV": -2.54, "lower_mark_eV": -4.2, "upper_mark_eV": -0.9}}, "states_at_the_fermi_level_per_eV_per_atom": 0.5, "mean_states_per_eV_per_atom_in_ranges_from_the_fermi_level": {"−1.5 to 0 eV": 1.16, "−0.3 to 0 eV": 0.83, "0 to 0.3 eV": 0.29, "0 to 1.5 eV": 0.15}, "shares_at_the_fermi_level_percent": {"Pd 4d": 60, "Lu 5d": 16, "the rest": 23}, "states_at_the_fermi_level_per_eV_per_atom_of_its_element": {"Lu 5d": 0.33, "Lu 4f": 0.002, "Pd 4d": 0.4}}, "ground_state": {"method": "r²SCAN", "program": "our DFT code", "energy_above_hull_meV_per_atom": 0, "magnetic_order": "none"}, "notes_on_the_results": {"notes": ["Within 1.5 eV of the Fermi level the density of states, per eV and atom and averaged over about 0.1 eV, is highest (2.48) at the lower end of that range. Within 1.5 eV of the Fermi level it is lowest (0.041) at the upper end of that range."]}, "run_times": {"this_property": ["Our DFT code, r²SCAN single point with density of states (4 atoms, 9×9×9 k-mesh, 16×16×16 k-mesh for the density of states): 15 s on 4 vCPUs (Intel Xeon)."]}}